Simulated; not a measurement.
{"material": "amorphous P₀.₈Ti₀.₂O₂.₄ on Si", "family": "amorphous insulators on silicon, germanium and other cubic channels", "design": {"channel": "Si", "host": "P", "guest": "Ti", "share": 0.2, "nitrogen": 0}, "what": "one cell of amorphous P₀.₈Ti₀.₂O₂.₄", "formula": "Ti6O72P24", "method": "Quenched from the melt with the learned potential PET-MAD, which also gave the vibrations, and relaxed with its cell in r²SCAN (our DFT code). The gap with vibrations is from one snapshot, so its difference from the gap at rest is noisy. A gap is at Γ. It passes over one filled level for every 20 anions, and up to as many empty ones that are spread over fewer than ten atoms. The optical permittivity is from r²SCAN in VASP.", "check_against_measurements": {"summary": "This method failed its check, against internal photoemission from one group on 12 channels and photoemission from seven groups on silicon. Between channels, a change in the insulator's conduction edge over the channel's valence edge was 0.68 eV off (root mean square), where 0.5 was allowed and predicting no change gives 0.70. A change of insulator was 0.69 eV off for electrons, against 0.64, and 0.87 for holes, against 0.92. Without silica, both were about twice as far off as predicting no change. Against internal photoemission, the conduction edges of insulators other than silica lay 0.5 eV too low on silicon, on average, and 0.5 eV too high on germanium. Barriers for holes were 0.7 eV too high on average, and Al₂O₃'s and HfO₂'s on silicon 0.9 to 2.3 eV too high. Nine of the alloy channels weren't compared, SiGe among them. The channel's gap, which the barrier for electrons subtracts, is unchecked, as are the density, the permittivity and the bonds.", "properties": {}}, "caveats": ["By our own rule, a cell is partly crystallised if its cations' strongest Bragg peak is over half a perfect crystal's. Glassy ones have 0.15 to 0.4 of it, and some lie between.", "The hybrid's gaps of these glasses can miss those of real films by about 2 eV either way. Silica's is 9.9 eV against a measured 8.9 (Afanas'ev and Stesmans, 2000)."], "quench_ps": 13.8, "partly_crystallised": false, "density_g_cm3": 2.072, "optical_permittivity_zz": 2.331, "gap_ev": {"r2scan": 2.924, "hse06": 4.191, "dielectric_dependent_pbe0": 6.763, "dielectric_dependent_pbe0_with_vibrations": 6.056}, "cations": {"P": {"anions_around": 4.0, "median_bond_angstrom": 1.549}, "Ti": {"anions_around": 5.667, "median_bond_angstrom": 1.951}}, "largest_force_left_ev_angstrom": 0.038, "structure_from_learned_potential": {"lattice_angstrom": [[12.496, 0.0, 0.0], [0.0, 12.496, 0.0], [0.0, 0.0, 12.496]], "sites_fractional": [["O", 0.0572, 0.3344, 0.1182], ["P", 0.1431, 0.6896, 0.067], ["P", 0.0445, 0.2268, 0.0618], ["P", 0.8963, 0.1832, 0.2337], ["O", 0.0951, 0.0112, 0.2074], ["O", 0.6351, 0.0375, 0.1419], ["O", 0.2941, 0.4847, 0.5582], ["P", 0.788, 0.0234, 0.5848], ["P", 0.3672, 0.3833, 0.5334], ["O", 0.4159, 0.1587, 0.502], ["O", 0.3389, 0.3228, 0.8361], ["O", 0.2324, 0.7664, 0.0301], ["P", 0.306, 0.5437, 0.0071], ["Ti", 0.3382, 0.8635, 0.0736], ["O", 0.0319, 0.7116, 0.0451], ["O", 0.6424, 0.2018, 0.3973], ["O", 0.0735, 0.8274, 0.2961], ["O", 0.1714, 0.5827, 0.6891], ["P", 0.2928, 0.2089, 0.819], ["O", 0.1843, 0.5761, 0.0267], ["Ti", 0.5233, 0.8254, 0.8885], ["P", 0.6057, 0.2622, 0.0366], ["O", 0.6082, 0.2371, 0.5903], ["O", 0.5636, 0.9083, 0.7631], ["O", 0.0894, 0.0513, 0.886], ["O", 0.2368, 0.0921, 0.4485], ["O", 0.558, 0.1183, 0.7689], ["O", 0.2663, 0.2924, 0.5077], ["O", 0.4768, 0.6992, 0.8228], ["P", 0.5452, 0.0291, 0.0448], ["O", 0.9779, 0.1793, 0.7553], ["O", 0.2635, 0.8532, 0.225], ["Ti", 0.4793, 0.1821, 0.6446], ["O", 0.3502, 0.1528, 0.7278], ["O", 0.7127, 0.267, 0.9927], ["O", 0.2311, 0.9798, 0.0566], ["O", 0.713, 0.7809, 0.3839], ["P", 0.4303, 0.5858, 0.8137], ["O", 0.0921, 0.7634, 0.5364], ["O", 0.7019, 0.9709, 0.3069], ["O", 0.2802, 0.0832, 0.2179], ["O", 0.3866, 0.588, 0.0778], ["P", 0.1786, 0.996, 0.5193], ["O", 0.9369, 0.0967, 0.3068], ["O", 0.3802, 0.5934, 0.6951], ["O", 0.1662, 0.6787, 0.1968], ["P", 0.201, 0.7662, 0.4983], ["O", 0.523, 0.0318, 0.6053], ["O", 0.9473, 0.1663, 0.1161], ["P", 0.1847, 0.051, 0.1395], ["O", 0.1697, 0.0229, 0.6311], ["O", 0.3648, 0.2466, 0.1367], ["Ti", 0.6292, 0.1642, 0.2611], ["O", 0.7618, 0.3357, 0.4934], ["O", 0.8972, 0.9921, 0.6037], ["O", 0.7767, 0.1751, 0.223], ["O", 0.0637, 0.4524, 0.2852], ["O", 0.0313, 0.241, 0.9443], ["O", 0.4757, 0.126, 0.2615], ["P", 0.7064, 0.9333, 0.1837], ["O", 0.5877, 0.7514, 0.0004], ["O", 0.8781, 0.9039, 0.378], ["O", 0.8135, 0.9281, 0.1397], ["O", 0.2933, 0.4202, 0.0125], ["O", 0.6263, 0.8428, 0.175], ["P", 0.5857, 0.0143, 0.709], ["P", 0.3117, 0.1912, 0.453], ["P", 0.2721, 0.5859, 0.633], ["O", 0.5966, 0.6423, 0.1745], ["O", 0.592, 0.9586, 0.9615], ["O", 0.4464, 0.7833, 0.1375], ["P", 0.1824, 0.7776, 0.27], ["O", 0.9267, 0.2981, 0.2665], ["O", 0.4175, 0.3321, 0.6317], ["P", 0.5617, 0.7386, 0.1214], ["O", 0.7114, 0.0154, 0.6856], ["P", 0.7572, 0.8868, 0.3964], ["O", 0.0787, 0.9862, 0.4468], ["O", 0.2256, 0.7287, 0.3783], ["P", 0.0606, 0.1503, 0.8311], ["O", 0.4407, 0.9969, 0.0925], ["O", 0.3167, 0.1658, 0.9335], ["P", 0.0552, 0.3406, 0.2564], ["O", 0.5014, 0.4953, 0.8277], ["O", 0.724, 0.9483, 0.5014], ["O", 0.3977, 0.8611, 0.9391], ["O", 0.1186, 0.2471, 0.2905], ["O", 0.1717, 0.2157, 0.7952], ["O", 0.3269, 0.229, 0.3345], ["Ti", 0.3733, 0.3028, 0.984], ["O", 0.2867, 0.6913, 0.5558], ["O", 0.7732, 0.1379, 0.5345], ["O", 0.5419, 0.1488, 0.011], ["P", 0.6986, 0.24, 0.5074], ["Ti", 0.0046, 0.9589, 0.3255], ["P", 0.3681, 0.1722, 0.2298], ["O", 0.5165, 0.337, 0.9955], ["O", 0.5993, 0.2673, 0.163], ["O", 0.3223, 0.578, 0.8842], ["O", 0.2483, 0.8887, 0.4943], ["O", 0.4308, 0.3974, 0.4371], ["O", 0.1482, 0.159, 0.0845]]}, "structure_after_r2scan": {"lattice_angstrom": [[11.868, -0.528, 0.196], [-0.528, 11.866, 0.788], [0.196, 0.788, 12.502]], "sites_fractional": [["O", 0.0592, 0.3444, 0.1105], ["P", 0.1254, 0.6849, 0.0818], ["P", 0.0463, 0.2356, 0.057], ["P", 0.887, 0.1665, 0.2361], ["O", 0.0873, 0.9967, 0.2026], ["O", 0.6499, 0.9687, 0.1747], ["O", 0.2613, 0.465, 0.5891], ["P", 0.802, 0.0727, 0.5411], ["P", 0.3487, 0.4067, 0.519], ["O", 0.4216, 0.1743, 0.4864], ["O", 0.3292, 0.3445, 0.7989], ["O", 0.229, 0.7674, 0.0399], ["P", 0.2739, 0.5391, 0.012], ["Ti", 0.349, 0.8612, 0.0858], ["O", 0.0117, 0.7165, 0.0677], ["O", 0.6529, 0.2962, 0.3576], ["O", 0.056, 0.793, 0.3017], ["O", 0.1572, 0.554, 0.7312], ["P", 0.29, 0.216, 0.8069], ["O", 0.1488, 0.5702, 0.0343], ["Ti", 0.5456, 0.8255, 0.899], ["P", 0.6469, 0.2739, 0.0007], ["O", 0.6213, 0.2737, 0.5572], ["O", 0.5978, 0.9268, 0.771], ["O", 0.0465, 0.0509, 0.9294], ["O", 0.2357, 0.0909, 0.4345], ["O", 0.5773, 0.1439, 0.7493], ["O", 0.2597, 0.2961, 0.4896], ["O", 0.4949, 0.7024, 0.815], ["P", 0.5865, 0.0102, 0.0674], ["O", 0.9516, 0.177, 0.7724], ["O", 0.2643, 0.8387, 0.2323], ["Ti", 0.4865, 0.201, 0.6264], ["O", 0.3523, 0.1599, 0.7232], ["O", 0.7548, 0.2975, 0.9421], ["O", 0.2449, 0.9874, 0.0596], ["O", 0.6864, 0.7807, 0.5461], ["P", 0.4156, 0.5958, 0.8288], ["O", 0.0693, 0.7296, 0.5458], ["O", 0.6742, 0.8541, 0.3463], ["O", 0.2845, 0.0928, 0.2135], ["O", 0.3535, 0.568, 0.092], ["P", 0.1645, 0.9788, 0.5046], ["O", 0.9212, 0.0716, 0.3132], ["O", 0.3765, 0.5767, 0.7119], ["O", 0.1547, 0.6548, 0.2093], ["P", 0.1856, 0.7443, 0.506], ["O", 0.5252, 0.0436, 0.6051], ["O", 0.94, 0.1611, 0.1175], ["P", 0.187, 0.0515, 0.1358], ["O", 0.1516, 0.9937, 0.6166], ["O", 0.3773, 0.2791, 0.1126], ["Ti", 0.6327, 0.2349, 0.2372], ["O", 0.79, 0.407, 0.4668], ["O", 0.9185, 0.0515, 0.5537], ["O", 0.759, 0.156, 0.2276], ["O", 0.0701, 0.4506, 0.2775], ["O", 0.0332, 0.2613, 0.938], ["O", 0.4878, 0.1552, 0.2439], ["P", 0.7183, 0.8685, 0.2258], ["O", 0.5875, 0.7191, 0.0089], ["O", 0.8647, 0.8522, 0.4237], ["O", 0.8435, 0.8956, 0.2148], ["O", 0.2624, 0.4158, 0.9866], ["O", 0.6761, 0.7645, 0.175], ["P", 0.6054, 0.0385, 0.6983], ["P", 0.3129, 0.2011, 0.4367], ["P", 0.2557, 0.5652, 0.6597], ["O", 0.5578, 0.58, 0.1862], ["O", 0.6259, 0.9512, 0.977], ["O", 0.4625, 0.772, 0.1529], ["P", 0.1713, 0.7513, 0.2808], ["O", 0.9195, 0.2877, 0.2631], ["O", 0.426, 0.3486, 0.5988], ["P", 0.5588, 0.6951, 0.1327], ["O", 0.7322, 0.0604, 0.6521], ["P", 0.7406, 0.8592, 0.4585], ["O", 0.07, 0.962, 0.4273], ["O", 0.2106, 0.6971, 0.3933], ["P", 0.0359, 0.1511, 0.8506], ["O", 0.4615, 0.997, 0.0947], ["O", 0.3249, 0.1838, 0.9243], ["P", 0.0572, 0.3369, 0.2487], ["O", 0.4623, 0.4897, 0.8819], ["O", 0.7295, 0.991, 0.4705], ["O", 0.4168, 0.8569, 0.9481], ["O", 0.1181, 0.2368, 0.2831], ["O", 0.1621, 0.1963, 0.7916], ["O", 0.3365, 0.2534, 0.3149], ["Ti", 0.3862, 0.3371, 0.9439], ["O", 0.2757, 0.6793, 0.5743], ["O", 0.7818, 0.1907, 0.4758], ["O", 0.6289, 0.1389, 0.0567], ["P", 0.7152, 0.3043, 0.4699], ["Ti", 0.9759, 0.9195, 0.3213], ["P", 0.3731, 0.1979, 0.2124], ["O", 0.5362, 0.2936, 0.9465], ["O", 0.6403, 0.3278, 0.1114], ["O", 0.3052, 0.6143, 0.8944], ["O", 0.2413, 0.8737, 0.485], ["O", 0.3931, 0.4767, 0.4213], ["O", 0.1537, 0.17, 0.0777]]}, "run_times": ["r²SCAN and HSE06 on the channel's crystal in our DFT code (8 atoms): 26 s on 16 vCPUs (Intel Xeon).", "melt, quench and vibrations of the glass with PET-MAD, 6 runs (102 atoms): 965 to 1,821 s each on 4 vCPUs (AMD EPYC, Intel Xeon).", "r²SCAN relaxation of the glass in our DFT code, 6 runs (102 atoms): 288 to 1,166 s each on 16 vCPUs (AMD EPYC, Intel Xeon).", "levels of the glass in our DFT code, once with HSE06 and twice with dielectric-dependent PBE0, 6 runs (102 atoms): 188 to 646 s each on 16 vCPUs (AMD EPYC, Intel Xeon).", "melt and quench of the insulator on the channel with PET-MAD, 10 runs (223 atoms): 988 to 1,651 s each on 16 vCPUs (AMD EPYC).", "r²SCAN relaxation of the stack in our DFT code, 10 runs (223 atoms): 173 to 379 s each on 16 vCPUs (AMD EPYC, Intel Xeon)."]}